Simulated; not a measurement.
{"formula": "LiMnCl4", "space_group": "P-1", "property": "effective masses", "method": {"name": "r²SCAN+U+rVV10 without spin–orbit coupling or phonons, as the bare bands' conductivity masses, averaged over each edge's carriers at 300 K", "program": "The DFT code and BoltzTraP2 26.3.1"}, "notes": ["A carrier's mass is the harmonic mean over directions.", "The distance to the next band is the least at one k-point, among the states within 0.1 eV of the edge.", "The moments are held in their order, which a real crystal may have lost at 300 K. Another order, even of nearly the same energy, can halve or double a heavy mass.", "These masses can depend strongly on the U, and with the same U two codes differed by a quarter in one of our tests. Real carriers in such a crystal may hop as small polarons, which are left out.", "The remaining notes are on the crystal's structure and ground state.", "In our tests on five chlorides and bromides, the gap in r²SCAN with a U was up to 1.5 eV too narrow.", "r²SCAN+U+rVV10 can choose the wrong magnetic order, or give one to a crystal that really has none."], "caution": "Some of these results are doubtful; see the notes after them.", "values": {"electron_mass_mₑ": 3.3, "electron_masses_by_direction_mₑ": {"at 3° from [110]": 1.4, "at 23° from c": 8.2, "at 34° from the normal to the bc plane": 19}, "electron_mass_within_layers_mₑ": 2.5, "electron_density_of_states_mass_mₑ": 5.2, "effective_density_of_conduction_states_at_300_K_per_cm3": 3e+20, "distance_to_the_next_conduction_band_of_its_spin_eV": 2.44, "hole_mass_mₑ": 3.6, "hole_masses_by_direction_mₑ": {"at 28° from [101]": 1.6, "at 19° from the normal to the ac plane": 6.7, "at 17° from [10−1]": 14}, "hole_mass_within_layers_mₑ": 3.6, "hole_density_of_states_mass_mₑ": 7.0, "effective_density_of_valence_states_at_300_K_per_cm3": 4.7e+20, "distance_to_the_next_valence_band_of_its_spin_eV": 0.08}, "structure": {"cell": {"a": 3.629, "b": 6.115, "c": 6.017, "alpha": 100.92, "beta": 102.27, "gamma": 92.24}, "sites": [["Li", "1a", 0, 0, 0], ["Mn", "1e", 0.5, 0.5, 0], ["Cl", "2i", 0.1462, 0.3829, 0.24], ["Cl", "2i", 0.408, 0.1495, 0.7713]], "relaxed_in": "r²SCAN+U+rVV10 (U = 1.7 eV on Mn)", "starting_structure": "a calculated one from the Alexandria database"}, "ground_state": {"method": "r²SCAN+U+rVV10", "program": "dft", "energy_above_hull_meV_per_atom": 0, "magnetic_order": "antiferromagnetic"}, "notes_on_the_results": {"notes": ["The gap of these bands, 1.30 eV, is well under HSE06's, 2.39, but HSE06 can overstate the gaps of such compounds, so either may be the nearer.", "The magnetic cell is twice as large as the crystal's primitive cell. That folds the bands, so the next band can be the same one, brought from another wavevector."], "on_the_method": {"known_error": "We have no test on magnets or on bands as narrow as its electrons' and holes', whose masses depend strongly on the functional and the U, and whose real carriers often hop as small polarons."}}, "run_times": {"this_property": ["r²SCAN+U+rVV10 single point with band energies, 6 runs (12 atoms, 150 k-points, spin-polarised): from 11 s (bands at 1 k-point) to 30 s (bands at 320 k-points) on 16 vCPUs (AMD EPYC), summing to 2.4 min.", "BoltzTraP2, band interpolation and Boltzmann transport (12 atoms, 14 bands, 624 irreducible k-points): 13 s on 4 vCPUs (AMD EPYC).", "Together these used 39 vCPU-minutes."]}}